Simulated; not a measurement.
{"formula": "Mn6FeCo", "space_group": "P4/mmm", "property": "optical response and colour of a metal", "method": {"name": "r²SCAN", "program": "dft", "known_error": "In our tests on 21 metals, its reflectance near 633 nm missed the measured one by 4 percentage points in the median, but by 19 to 28 in copper, TiN and AuAl₂, and in an earlier test by 38 in VN."}, "notes": ["The spectrum is that of independent particles, without local fields or spin–orbit coupling. The free electrons' damping isn't calculated, but taken as 0.1 eV. The transitions between bands are smeared by 0.1 eV, and their lifetimes, which would smooth peaks and dips, are left out.", "A reflectance is a flat surface's at normal incidence, and the colour is that of its mirror reflection in daylight. They and ε are means over polarisations. The film is free-standing and has that mean ε, and the sunlight is AM1.5G. The sphere is far smaller than the wavelength, and a value for a range is a mean over photon energy. The dip is the lowest clear local minimum from 390 to 750 nm, and its place is only rough.", "These are the figures of the magnetic order that is given, and can change much with that order. The plasma energy and colour can be far off if the moments are false.", "The lowest plasmon is taken as the first energy at which ε₁ rises through zero with an ε₂ under 2, or under 5 if that zero is sharp. The strongest peak of energy loss can lie far higher. Over 8 eV ε₁ often grazes zero, so the plasmon can be many eV wide, and another zero could have counted. Its energy hasn't been tested against measurement.", "The remaining notes are on the crystal's structure and ground state.", "r²SCAN puts the magnetic metals Cr, Fe and Co too low in energy beside many of their compounds, so one that has been made can seem unstable, most of all where that element is among its competing phases.", "r²SCAN can give a metal moments that are too large, or that the real one lacks, and can choose the wrong order.", "r²SCAN's large moments on Mn made several metals' volumes over 5% too large in our tests."], "caution": "The crystal's structure or ground state is in some doubt; see the notes after the results.", "values": {"unscreened_plasma_energy_of_free_electrons_eV": 2.86, "least_unscreened_plasma_energy_over_polarisations_eV": 2.51, "polarisation_of_plasmon_and_onset": "along c", "lowest_plasmon_eV": 14.09, "interband_onset_eV": null, "reflectance_percent": {"450 nm": 56, "550 nm": 57, "633 nm": 57, "650 nm": 57}, "permittivity_at_633_nm": {"ε1": 4.4, "ε2": 29}, "dip_in_reflectance": {"wavelength_nm": 390, "reflectance_percent": 52}, "interband_ε2": {"0.5 eV": 24, "0.75 eV": 35, "1 eV": 40, "1.25 eV": 38, "1.5 eV": 33, "2 eV": 28, "3 eV": 17, "5 eV": 6.8}, "colour_CIELAB": {"L*": 80, "a*": -1, "b*": 1, "C*": 2}, "sunlight_absorbed_by_an_opaque_piece_percent": 42, "daylight_through_a_10_nm_film_percent": 16, "width_of_hyperbolic_range_eV": 0.0, "absorption_of_a_small_sphere_in_water_um2_per_um3": {"400 to 700 nm": 11, "700 to 1350 nm": 3.4}, "mean_interband_ε2_from_800_to_2500_nm": 35}, "structure": {"cell": {"a": 5.597, "c": 3.252}, "sites": [["Mn", "2e", 0, 0.5, 0.5], ["Mn", "4j", 0.2491, 0.2491, 0], ["Fe", "1b", 0, 0, 0.5], ["Co", "1d", 0.5, 0.5, 0.5]], "relaxed_in": "r²SCAN", "starting_structure": "a calculated one from the Alexandria database"}, "ground_state": {"method": "r²SCAN", "program": "dft", "energy_above_hull_meV_per_atom": 59, "magnetic_order": "ferrimagnetic"}, "notes_on_the_results": {"notes": ["The free electrons' plasma energy is 2.86 eV (2.5 across c and 3.5 along c). The plasmon is given for light polarised along c, where the crystal conducts best. That polarisation's ε₁ first rises through zero at 0.50 eV, but with an ε₂ of 32 that is too damped to count as a plasmon. The lowest zero that is sharp, or has little loss, is the plasmon at 14.09 eV.", "Up to 8 eV, the mean ε₂ of the transitions between bands has a local peak of 43 at 1.1 eV. For light polarised along c, the ε₂ of the transitions between bands is already over 1 at 0.3 eV, the lowest energy that is looked at, so no onset is given. A clear window, in which it stays under 1 just above the plasmon, is looked for only where the plasmon lies under 5 eV.", "The absorption of a small sphere of it in water has no strong, clear peak between 0.5 and 5 eV, but rises to 79 μm² per μm³ by 5 eV. The sphere's plasmon needs ε₁ near −3.5 and a small ε₂.", "From 0.33 eV to 0.50 eV, ε₁ is negative for one polarisation and positive for another, and that is the widest of several such stretches. But to count as hyperbolic it has to be larger in size than ε₂ in both, and no such range is 0.05 eV wide. Within that stretch it comes nearest at 0.42 eV, where ε is 17 + 33i across c and −18 + 37i along c.", "The remaining notes are on the crystal's structure and ground state.", "The crystal's relaxation moved far from the starting structure.", "The crystal's relaxation began in space group Cmmm with 8 atoms in the primitive cell, and ended within 0.03 Å of the higher symmetry of space group P4/mmm."]}, "run_times": {"this_property": ["r²SCAN single point with independent-particle optics (8 atoms, 882 k-points, 73 empty bands, spin-polarised): 41 min on 4 vCPUs (AMD EPYC)."]}}